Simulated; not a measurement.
{"subject": "A step of wet etching: the Si–O bond of Si(OH)₂–O in the ring Si(OH)₂O(SiH₂O), attacked in water by H₂PO₄⁻, with 3 further water molecules", "context": "The cluster is a free molecule that stands for one site of strained SiO₂, with no lattice to hold it. The etchant is met in hot phosphoric acid. Clusters and etchants are crossed systematically, so this needn't be a workable etch, and one step's rate isn't a film's etch rate.", "cluster_smiles": "O[Si:1]1(O)O[SiH2][O:2]1", "etchant_smiles": "[O-:3]P(O)(O)=O", "numbered_atoms": "1 is the centre, 2 leaves it, and 3 or an atom like it attacks. Protons on N, O, S and halogens are free to move, so the names are of the starting forms.", "total_charge": -1, "method": {"search": "A learned potential (OrbMol-v2), with a correction for the solvent that we fitted to DFT, searched at random for the complexes, intermediates and saddles, with protons passing directly or by way of the other molecules. It kept only paths on which the named etchant breaks the named bond, though a water may bind the centre too, and which leave the cluster's other bonds whole. So an attack by another of the molecules, on another bond or on a capping group may be faster. Most of that search ran on a quicker network that we taught to copy the potential, which then refined the lowest. All structures are closed shells, so no path by way of radicals, or of the solid's own electrons and holes, was searched.", "structures_and_vibrations": "B3LYP-D4 in PySCF, in a C-PCM continuum of water with SMD's radii (but at least 2 Å for metals), then converged the lowest candidates, followed each saddle downhill to both its ends by relaxations in short steps, and gave the vibrations, by differences of its forces. Its basis is def2-SVP on H to F, and def2-TZVP on heavier atoms without the main groups' f functions, with diffuse functions on N, chalcogens and halogens. Every structure, vibration and energy here is from DFT or beyond. ", "energies": "Final energies are single points by PySCF, in the def2-TZVPD basis with density fitting, in SMD's continuum of water at 25 °C, with SMD18's radii for Br and I and at least 2 Å for each metal. Elements past Kr have def2's scalar-relativistic core potentials, and there is no other relativity, no spin–orbit coupling and no counterpoise correction. The second continuum is C-PCM, with 1.2 times the van der Waals radii (1.32 Å for H, and at least 2.4 Å for metals) and no surface tensions. The values in a vacuum are on the same structures. There most ions with two or more negative charges don't bind their last electrons, which only the basis holds in. CCSD(T) is a composite estimate of its basis limit in a vacuum, with ωB97M-V's solvation energy added: Hartree–Fock in quadruple zeta, MP2's correlation extrapolated from triple and quadruple zeta (both by PySCF), and Psi4's DLPNO-CCSD(T) less its local MP2 in triple zeta, with its normal cut-offs, but for a tight one on pairs and looser ones on triples. The bases are jun-cc-pV(n+d)Z for H, B to F and Al to Cl, cc-pwCVnZ for the d block, and aug-cc-pwCVnZ less its highest diffuse shell for the heavier p block, with core potentials from Cu on. The d block's outer cores and the heavier p block's d shells are correlated, and other cores are frozen. On 14 small reactions of ours, the local approximation was 0.014 eV (0.6% of their mean size) from canonical CCSD(T) on average, and at most 0.04 eV (3%), and bound every complex a little too weakly.", "charges_and_bond_orders": "Charges, Wiberg's bond orders (both in intrinsic atomic orbitals) and frontier levels are ωB97M-V's in SMD. Atoms are numbered by their lines in that point's own structure, and angles are in degrees.", "free_energies": "A free energy adds to each method's energy the zero-point and thermal terms of a rigid rotor and harmonic oscillator, with Grimme's free-rotor entropy for soft modes, at 1 mol/L. Each state is the lowest arrangement that was found for it, with no symmetry number or entropy of conformers, so values are for one bond. Changes of conformer and of hydrogen bonds, the moves of protons away from an intermediate's centre or within the reactants' and products' complexes, and a metal's uptake of water are all taken to be fast.", "barriers_and_rates": "The barrier is the largest rise in free energy along the path, from the separate reactants, their complex, or any intermediate that is reached before that rise's top. B3LYP-D4, with estimated thermal terms, judges which minima off the path are so reached. But where such a minimum seemed deep enough to raise the barrier, and its way in lay within about 30 kJ/mol of that top, ωB97M-V at 25 °C settles it for all methods. Every method's barrier is along the path that is lowest by ωB97M-V, which needn't be its own lowest. Rates are Eyring's, with no tunnelling or recrossing. The continuum is that of pure water at 25 °C at every temperature, which is a rough stand-in for a hot or concentrated bath, and its own entropy is counted in the energy. Bringing molecules together costs a gas's entropy here, so a barrier from the separate reactants probably grows too fast with temperature, by roughly 15 kJ/mol in 100 K, and these rates give no reliable activation energy."}, "known_errors": "These calculations missed their check against measurements, in every method. On 31 measured rates of molecules in water, ωB97M-V's barriers are 13 kJ/mol (17%) off on average, which is over a hundredfold in rate. It orders 49 of 53 clearly different pairs of molecules' rates rightly, but its differences are about as far off as the measured ones are large. Against 19 etch rates of Si, Ge and their compounds, each taken as one site's barrier, it's 27 kJ/mol (30%) off, and orders only 16 of 21 clear pairs rightly, so it doesn't predict selectivities. Its 22 activation energies are 30 kJ/mol (51%) too low on average. No molecule tested an oxidation, fluoride's attack on Si, or any bond of Si or Ge but Si–O, and nothing tested HfO₂, ZrO₂, a low-k film or any III–V compound but AlN. For Si–O bonds, ωB97M-V's barriers are 13 kJ/mol (19%) too high on average for four methylsiloxanes with H₃O⁺ and OH⁻, but 30 (30%) too low against six etch rates of silica. In our own tests, three new searches in place of the one, with an earlier and less thorough way of following them up, moved 102 barriers by 4 kJ/mol (6%) on average, 13 of them by over 10, and by at most 26. Converging and vibrating the structures again in a triple-zeta basis on every atom moved 21 smaller cases' barriers by 1.2 kJ/mol (1.4%) on average, and by at most 4. The forces leave out the grid's response. Adding it, on a finer grid, moved 34 structures' free energies by 0.3 kJ/mol on average (0.4% of a typical barrier), and by at most 3.", "separate_reactants": {"about": "The zero of every level is the cluster alone at 1 mol/L, and the etchant together with its waters at 1 mol/L, each in the continuum.", "cluster": {"centre": "Si2", "centre's_charge": 1.96, "centre's_neighbours": [{"atoms": "Si2–O6", "group": "O(Si), which leaves", "length_ang": 1.675, "bond_order": 0.67, "charge": -1.05, "hydrogen_bonds_accepted": 0}, {"atoms": "Si2–O1", "group": "OH", "length_ang": 1.617, "bond_order": 0.8, "charge": -0.89, "hydrogen_bonds_accepted": 0, "angle_from_the_leaving_atom": 117}, {"atoms": "Si2–O3", "group": "OH", "length_ang": 1.615, "bond_order": 0.79, "charge": -0.9, "hydrogen_bonds_accepted": 0, "angle_from_the_leaving_atom": 112}, {"atoms": "Si2–O4", "group": "O(Si)", "length_ang": 1.676, "bond_order": 0.67, "charge": -1.05, "hydrogen_bonds_accepted": 0, "angle_from_the_leaving_atom": 89}], "highest_filled_eV": -11.445, "lowest_empty_eV": 0.662}, "etchant_with_its_waters": {"molecules": "H₂PO₄⁻ + 3 H₂O", "highest_filled_eV": -10.132}}, "mechanism": "associative: the centre takes a new group, and the bond breaks afterwards", "lowest_path_found": [{"point": "the reactants' complex", "molecules": "Si₂H₄O₄ + H₂PO₄⁻ + 3 H₂O", "free_energy_at_25_C_kJ_per_mol": {"ωB97M-V": -0.1, "PBE0-D3(BJ)": -7.2, "r²SCAN-D4": -9.1, "LC-ωPBE-D3(BJ)": -1.7, "ωB97M-V in C-PCM": -8.8}, "energy_without_thermal_terms_by_ωB97M-V_kJ_per_mol": -58.7, "centre": "Si2", "centre's_charge": 1.92, "centre's_neighbours": [{"atoms": "Si2–O6", "group": "O(Si), which leaves", "length_ang": 1.698, "bond_order": 0.62, "charge": -1.03, "hydrogen_bonds_accepted": 1}, {"atoms": "Si2–O1", "group": "OH", "length_ang": 1.607, "bond_order": 0.83, "charge": -0.93, "hydrogen_bonds_accepted": 0, "angle_from_the_leaving_atom": 115}, {"atoms": "Si2–O3", "group": "OH", "length_ang": 1.605, "bond_order": 0.83, "charge": -0.93, "hydrogen_bonds_accepted": 0, "angle_from_the_leaving_atom": 112}, {"atoms": "Si2–O4", "group": "O(Si)", "length_ang": 1.681, "bond_order": 0.66, "charge": -1.05, "hydrogen_bonds_accepted": 0, "angle_from_the_leaving_atom": 88}]}, {"point": "saddle 1", "what": "Between the two ends of its descents, Si2–O11 forms.", "unstable_mode_per_cm": "60i", "that_mode_mostly_changes": ["Si2–O11"], "free_energy_at_25_C_kJ_per_mol": {"ωB97M-V": 5.1, "PBE0-D3(BJ)": 2.8, "r²SCAN-D4": -0.6, "LC-ωPBE-D3(BJ)": 5.1, "ωB97M-V in C-PCM": -3.6}, "energy_without_thermal_terms_by_ωB97M-V_kJ_per_mol": -53.9, "centre": "Si2", "centre's_charge": 1.91, "centre's_neighbours": [{"atoms": "Si2–O6", "group": "O(Si), which leaves", "length_ang": 1.69, "bond_order": 0.65, "charge": -1.05, "hydrogen_bonds_accepted": 0}, {"atoms": "Si2–O1", "group": "OH", "length_ang": 1.61, "bond_order": 0.82, "charge": -0.92, "hydrogen_bonds_accepted": 0, "angle_from_the_leaving_atom": 108}, {"atoms": "Si2–O3", "group": "OH", "length_ang": 1.628, "bond_order": 0.77, "charge": -0.91, "hydrogen_bonds_accepted": 0, "angle_from_the_leaving_atom": 107}, {"atoms": "Si2–O4", "group": "O(Si)", "length_ang": 1.698, "bond_order": 0.62, "charge": -1.02, "hydrogen_bonds_accepted": 1, "angle_from_the_leaving_atom": 87}, {"atoms": "Si2–O11", "group": "O(P)", "length_ang": 2.686, "bond_order": 0.09, "charge": -1.04, "hydrogen_bonds_accepted": 1, "angle_from_the_leaving_atom": 166}]}, {"point": "intermediate 1", "what": "an adduct", "molecules": "Si₂H₆PO₈⁻ + 3 H₂O", "free_energy_at_25_C_kJ_per_mol": {"ωB97M-V": -16.5, "PBE0-D3(BJ)": -18.4, "r²SCAN-D4": -22.3, "LC-ωPBE-D3(BJ)": -18.4, "ωB97M-V in C-PCM": -24.4}, "energy_without_thermal_terms_by_ωB97M-V_kJ_per_mol": -84.1, "centre": "Si2", "centre's_charge": 1.86, "centre's_neighbours": [{"atoms": "Si2–O6", "group": "O(Si), which leaves", "length_ang": 1.87, "bond_order": 0.47, "charge": -1.09, "hydrogen_bonds_accepted": 0}, {"atoms": "Si2–O1", "group": "OH", "length_ang": 1.664, "bond_order": 0.72, "charge": -0.91, "hydrogen_bonds_accepted": 0, "angle_from_the_leaving_atom": 93}, {"atoms": "Si2–O3", "group": "OH", "length_ang": 1.678, "bond_order": 0.68, "charge": -0.88, "hydrogen_bonds_accepted": 1, "angle_from_the_leaving_atom": 91}, {"atoms": "Si2–O4", "group": "O(Si)", "length_ang": 1.724, "bond_order": 0.61, "charge": -1.02, "hydrogen_bonds_accepted": 1, "angle_from_the_leaving_atom": 81}, {"atoms": "Si2–O9", "group": "O(P)", "length_ang": 1.75, "bond_order": 0.53, "charge": -0.98, "hydrogen_bonds_accepted": 0, "angle_from_the_leaving_atom": 174}]}, {"point": "saddle 2", "what": "Between the two ends of its descents, Si2–O6 breaks.", "unstable_mode_per_cm": "143i", "that_mode_mostly_changes": ["Si2–O6"], "free_energy_at_25_C_kJ_per_mol": {"ωB97M-V": -6.2, "PBE0-D3(BJ)": -8.7, "r²SCAN-D4": -12.9, "LC-ωPBE-D3(BJ)": -8.4, "ωB97M-V in C-PCM": -19.0}, "energy_without_thermal_terms_by_ωB97M-V_kJ_per_mol": -70.5, "centre": "Si2", "centre's_charge": 1.86, "centre's_neighbours": [{"atoms": "Si2–O6", "group": "O(Si), which leaves", "length_ang": 2.111, "bond_order": 0.31, "charge": -1.03, "hydrogen_bonds_accepted": 2}, {"atoms": "Si2–O1", "group": "OH", "length_ang": 1.653, "bond_order": 0.72, "charge": -0.88, "hydrogen_bonds_accepted": 1, "angle_from_the_leaving_atom": 89}, {"atoms": "Si2–O3", "group": "OH", "length_ang": 1.638, "bond_order": 0.77, "charge": -0.91, "hydrogen_bonds_accepted": 0, "angle_from_the_leaving_atom": 90}, {"atoms": "Si2–O4", "group": "O(Si)", "length_ang": 1.695, "bond_order": 0.64, "charge": -1.01, "hydrogen_bonds_accepted": 1, "angle_from_the_leaving_atom": 77}, {"atoms": "Si2–O7", "group": "O(P)", "length_ang": 1.727, "bond_order": 0.56, "charge": -0.98, "hydrogen_bonds_accepted": 0, "angle_from_the_leaving_atom": 171}]}, {"point": "the products' complex", "molecules": "Si₂H₆PO₈⁻ + 3 H₂O", "free_energy_at_25_C_kJ_per_mol": {"ωB97M-V": -97.2, "PBE0-D3(BJ)": -99.8, "r²SCAN-D4": -104.4, "LC-ωPBE-D3(BJ)": -99.6, "ωB97M-V in C-PCM": -104.8}, "energy_without_thermal_terms_by_ωB97M-V_kJ_per_mol": -158.2, "centre": "Si2", "centre's_charge": 1.95, "centre's_neighbours": [{"atoms": "Si2–O6", "group": "OH(Si), which leaves", "length_ang": 3.677, "bond_order": 0, "charge": -0.91, "hydrogen_bonds_accepted": 1}, {"atoms": "Si2–O1", "group": "OH", "length_ang": 1.626, "bond_order": 0.77, "charge": -0.92, "hydrogen_bonds_accepted": 1}, {"atoms": "Si2–O3", "group": "OH", "length_ang": 1.63, "bond_order": 0.76, "charge": -0.91, "hydrogen_bonds_accepted": 0}, {"atoms": "Si2–O4", "group": "O(Si)", "length_ang": 1.615, "bond_order": 0.74, "charge": -1.02, "hydrogen_bonds_accepted": 0}, {"atoms": "Si2–O7", "group": "O(P)", "length_ang": 1.646, "bond_order": 0.68, "charge": -0.99, "hydrogen_bonds_accepted": 0}]}], "barrier": {"at_25_C_kJ_per_mol": {"ωB97M-V": 10.3, "PBE0-D3(BJ)": 10.0, "r²SCAN-D4": 9.4, "LC-ωPBE-D3(BJ)": 10.0, "ωB97M-V in C-PCM": 5.5}, "range_over_the_methods_kJ_per_mol": 4.8, "that_range_as_percent_of_ωB97M-V's_barrier": 47, "by_ωB97M-V_it_runs": "from intermediate 1 to saddle 2", "its_parts_by_ωB97M-V_kJ_per_mol": {"energy_in_a_vacuum": 21.8, "the_continuum": -8.1, "zero_point_energy": -3.2, "thermal_enthalpy": -0.4, "minus_T_times_entropy": 0.3}, "the_same_rise_by_the_structures'_B3LYP-D4_kJ_per_mol": 2.0}, "rates": [{"celsius": 25, "barrier_by_ωB97M-V_kJ_per_mol": 10.3, "log10_of_the_rate_per_second_with_1_mol_per_L_of_etchant": {"ωB97M-V": 11.0, "PBE0-D3(BJ)": 11.0, "r²SCAN-D4": 11.1, "LC-ωPBE-D3(BJ)": 11.0, "ωB97M-V in C-PCM": 11.8}}, {"celsius": 80, "barrier_by_ωB97M-V_kJ_per_mol": 15.4, "log10_of_the_rate_per_second_with_1_mol_per_L_of_etchant": {"ωB97M-V": 10.6, "PBE0-D3(BJ)": 10.9, "r²SCAN-D4": 11.4, "LC-ωPBE-D3(BJ)": 10.6, "ωB97M-V in C-PCM": 11.9}}, {"celsius": 160, "barrier_by_ωB97M-V_kJ_per_mol": 30.6, "log10_of_the_rate_per_second_with_1_mol_per_L_of_etchant": {"ωB97M-V": 9.3, "PBE0-D3(BJ)": 9.5, "r²SCAN-D4": 9.9, "LC-ωPBE-D3(BJ)": 9.3, "ωB97M-V in C-PCM": 10.3}}], "net_reaction": {"about": "That bond's reaction with the neutral reagent, between separate molecules in the continuum with no explicit water, each at 1 mol/L but for water, which is pure. Against eight measured equilibria, ωB97M-V's net reactions are 28 kJ/mol (109%) too favourable for the four in which HF replaces a borate's OH, and 6 (47%) off on average for the rest.", "smiles": "O=P(O)(O)O + O[Si]1(O)O[SiH2]O1 >> O=P(O)(O)O[Si](O)(O)O[SiH2]O", "free_energy_at_25_C_kJ_per_mol": {"ωB97M-V": -82.8, "PBE0-D3(BJ)": -84.9, "r²SCAN-D4": -86.8, "LC-ωPBE-D3(BJ)": -85.6, "CCSD(T)": -84.5, "ωB97M-V in C-PCM": -85.7}, "energy_without_thermal_terms_by_ωB97M-V_kJ_per_mol": -134.5}, "other_saddles_or_held_points": {"about": "These are the structures' own B3LYP-D4 energies, with no thermal terms, above the reactants' complex. None is on the paths above.", "list": [{"between": ["intermediate 1", "an adduct"], "is_a_saddle": true, "energy_kJ_per_mol": 6.0, "changing_bonds_ang": ["O–H 1.23", "O–H 1.20"]}, {"between": ["the products' complex", "an adduct"], "is_a_saddle": true, "energy_kJ_per_mol": 8.0, "changing_bonds_ang": ["Si–O 1.98"]}, {"between": ["the products' complex", "an adduct"], "is_a_saddle": true, "energy_kJ_per_mol": 8.5, "changing_bonds_ang": ["O–H 1.24", "Si–O 1.91", "O–H 1.51", "O–H 1.17", "O–H 1.03"]}, {"between": ["intermediate 1", "an adduct"], "is_a_saddle": true, "energy_kJ_per_mol": 22.8, "changing_bonds_ang": ["O–H 1.17", "O–H 1.25", "O–H 1.62"]}, {"between": ["the reactants' complex", "an adduct"], "is_a_saddle": true, "energy_kJ_per_mol": 23.5, "changing_bonds_ang": ["Si–O 2.38"]}]}, "starts_in_the_search": 9046, "series": ["Si(OH)₂ in a ring of O and SiH₂, in which what changes is the ring's size", "Si(OH)₂–O in the ring Si(OH)₂O(SiH₂O) with each etchant"], "structures_ang": {"the separate cluster": ["O -1.271 0.825 1.403", "Si -0.154 -0.084 0.666", "O 0.462 -1.103 1.757", "O 0.996 0.753 -0.220", "Si 0.536 -0.027 -1.648", "O -0.622 -0.862 -0.741", "H -1.728 1.535 0.924", "H 0.247 -1.018 2.699", "H -0.051 0.883 -2.644", "H 1.585 -0.902 -2.197"], "the reactants' complex": ["O 0.121 -0.779 1.609", "Si 0.084 -1.943 0.501", "O -1.337 -2.161 -0.215", "O 0.768 -3.356 1.102", "Si 2.039 -3.288 -0.001", "O 1.349 -1.883 -0.629", "O -0.471 1.682 1.007", "P -1.285 1.980 -0.232", "O -0.935 3.517 -0.571", "O -0.754 1.131 -1.464", "O -2.769 1.782 -0.160", "O 2.230 2.064 0.828", "O 1.829 0.702 -1.538", "O -3.472 -0.763 0.353", "H -0.151 0.166 1.387", "H -2.151 -1.619 0.034", "H 3.351 -3.061 0.629", "H 2.046 -4.409 -0.956", "H -1.422 3.868 -1.336", "H 0.252 1.009 -1.518", "H 1.251 2.023 0.959", "H 2.433 3.006 0.727", "H 1.826 -0.243 -1.269", "H 2.117 1.194 -0.731", "H -3.251 0.195 0.188", "H -3.698 -0.815 1.294"], "saddle 1": ["O -0.203 2.057 -1.973", "Si -1.229 0.820 -1.876", "O -2.495 0.979 -0.866", "O -0.537 -0.728 -1.962", "Si -1.181 -0.989 -3.501", "O -1.865 0.540 -3.417", "O 2.145 0.478 0.991", "P 0.865 1.429 1.059", "O 0.812 1.843 2.592", "O 1.068 2.685 0.251", "O -0.351 0.621 0.654", "O -0.537 -1.738 1.921", "O 0.416 -0.320 4.072", "O 1.778 -1.492 -0.716", "H 0.280 2.381 -1.153", "H -2.172 1.024 0.056", "H -2.170 -2.080 -3.537", "H -0.149 -1.123 -4.544", "H 0.659 1.060 3.208", "H -0.489 -0.908 1.375", "H 2.462 -1.543 -1.400", "H 0.138 -2.322 1.543", "H -0.301 -0.227 4.718", "H 0.061 -0.928 3.373", "H 2.046 -0.274 0.327", "H 0.950 -1.246 -1.194"], "intermediate 1": ["O -2.290 1.547 -0.782", "Si -0.669 1.207 -0.615", "O 0.142 1.792 0.733", "O 0.200 0.407 -1.870", "Si 0.620 1.794 -2.717", "O -0.168 2.706 -1.615", "O -0.906 -2.760 -0.314", "P -0.521 -1.638 0.716", "O -1.068 -0.290 0.200", "O 1.057 -1.589 0.666", "O -1.058 -1.988 2.063", "O 1.835 0.289 2.283", "O -0.367 -2.062 -2.748", "O 0.149 -0.777 4.195", "H -2.443 2.373 -1.263", "H 0.516 2.671 0.573", "H 0.052 1.804 -4.083", "H 2.086 1.989 -2.777", "H 1.264 0.942 1.814", "H 1.458 -0.896 1.297", "H 1.301 0.013 3.067", "H 0.441 -2.484 -3.077", "H -0.693 -2.550 -1.288", "H -0.106 -1.133 -2.514", "H -0.472 -0.142 4.583", "H -0.358 -1.224 3.471"], "saddle 2": ["O -1.138 0.819 0.275", "Si 0.000 -0.348 0.547", "O 0.468 -0.667 2.084", "O 0.919 -0.880 -0.775", "Si 2.106 0.304 -0.884", "O 1.512 1.117 0.390", "O -1.117 -1.663 0.475", "P -1.616 -2.773 -0.492", "O -2.953 -2.260 -1.148", "O -0.533 -2.852 -1.653", "O -1.846 -4.087 0.147", "O 0.048 3.318 0.268", "O -2.893 0.269 -1.738", "O 2.402 1.201 2.880", "H 0.780 2.648 0.336", "H 1.146 -0.077 2.480", "H 3.453 -0.281 -0.696", "H 2.030 1.007 -2.184", "H -2.447 0.450 -2.580", "H 0.170 -2.151 -1.539", "H 0.017 3.751 1.135", "H -0.836 1.758 0.284", "H -2.262 0.570 -1.037", "H -2.946 -1.286 -1.442", "H 2.253 1.304 1.903", "H 3.285 0.809 2.963"], "the products' complex": ["O -0.489 2.358 0.380", "Si 0.825 1.400 0.380", "O 2.236 2.209 0.277", "O 0.896 0.591 1.777", "Si 0.575 -0.778 2.629", "O 0.171 -2.003 1.611", "O 0.738 0.361 -0.895", "P -0.350 -0.620 -1.566", "O -1.208 -1.188 -0.456", "O 0.560 -1.749 -2.205", "O -1.052 0.106 -2.670", "O -1.600 2.677 -2.005", "O -2.729 0.570 1.085", "O 1.874 -3.056 -0.318", "H -0.906 2.570 -0.508", "H 2.375 2.824 -0.459", "H 1.794 -1.193 3.349", "H -0.527 -0.469 3.565", "H -0.441 -1.762 0.847", "H 1.068 -2.294 -1.525", "H -1.430 1.760 -2.349", "H -1.109 3.268 -2.595", "H -2.119 1.327 1.020", "H -2.292 -0.106 0.520", "H 1.352 -2.785 0.472", "H 1.789 -4.021 -0.362"]}, "run_times": ["search by a learned potential (OrbMol-v2) plus a model of solvation (26 atoms): 891 s on 32 vCPUs (AMD EPYC).", "convergence of saddles, with the descents to their ends, by B3LYP-D4 in C-PCM water, in PySCF, 8 runs (26 atoms): 473 to 3,163 s each on 16 vCPUs (AMD EPYC).", "relaxation of the lowest candidates by B3LYP-D4 in C-PCM water, in PySCF, 3 runs (26 atoms): 359 to 482 s each on 16 vCPUs (AMD EPYC).", "vibrations by B3LYP-D4 in C-PCM water, in PySCF, 5 runs (26 atoms): 578 to 680 s each on 32 vCPUs (AMD EPYC, Intel Xeon).", "def2-TZVPD single points in PySCF, in four functionals in SMD water, and in ωB97M-V also in C-PCM and a vacuum, 9 runs (26 atoms): 570 to 792 s each on 8 vCPUs (AMD EPYC, Intel Xeon).", "search by a learned potential (OrbMol-v2) plus a model of solvation, 2 runs (8 to 10 atoms): 161 to 257 s each on 4 vCPUs (AMD EPYC).", "relaxation of the lowest candidates by B3LYP-D4 in C-PCM water, in PySCF, 3 runs (8 to 16 atoms): 66 to 199 s each on 4 vCPUs (AMD EPYC).", "vibrations by B3LYP-D4 in C-PCM water, in PySCF, 2 runs (8 to 10 atoms): 79 to 116 s each on 4 vCPUs (AMD EPYC).", "search by a learned potential (OrbMol-v2) plus a model of solvation, 2 runs (16 to 18 atoms): 294 to 438 s each on 16 vCPUs (AMD EPYC).", "vibrations by B3LYP-D4 in C-PCM water, in PySCF, 2 runs (16 to 18 atoms): 207 to 332 s each on 16 vCPUs (AMD EPYC).", "relaxation of the lowest candidates by B3LYP-D4 in C-PCM water, in PySCF (18 atoms): 255 s on 8 vCPUs (AMD EPYC).", "def2-TZVPD single points in PySCF, in four functionals in SMD water, and in ωB97M-V also in C-PCM and a vacuum, 4 runs (8 to 18 atoms): 97 to 429 s each on 4 vCPUs (AMD EPYC)."]}